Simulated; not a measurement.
{"material": "amorphous SiO₂/largely crystalline HfO₂ with an oxide layer of 75% Mo and 25% In", "family": "dipole layers between amorphous silica and largely crystalline hafnia", "design": {"dopant": "Mo", "codopant": "In", "share": 25}, "added_cations_1e14_per_cm2": {"In": 1.81, "Mo": 5.44}, "method": "Learned potentials made this structure. NEP89 quenched the two films, and PET-MAD relaxed them, and then, with every mass set to 25 u, melted the middle of the stack at 5000 K, held it at 3200 K for 4.5 ps, cooled it to 1400 K in 9 ps and then to 100 K, and relaxed it. r²SCAN at 500 eV (PAW, Γ point, dipole correction) then relaxed it for up to 12 steps, towards 0.12 eV/Å. Atoms tagged 0 stayed where the potentials put them, and those tagged 2 moved as one body. The undoped stacks' and crystalline oxides' values were calculated beforehand in the DFT code, with the same PAW files. A threshold shift is the vacuum step of a blank, which is the same stack with a layer of HfO₂, less this stack's.", "check_against_measurements": "This method missed its check: for six elements, differences between mean shifts were 0.32 V off, where 0.25 was allowed and predicting no change gives 0.44. That supports a large change's direction, and not its size. The other quantities are unchecked. No measured shift was compared for In. No measured shift was compared for Mo.", "limits": "There is no silicon channel, gate metal or fixed charge, and the layer was put at the interface by hand. The potentials have no explicit long-range electrostatics. PET-MAD's energies favour large dipoles more than r²SCAN's do, so it probably exaggerates differences between layers. The slab's free faces can set its gap. The melt's height is fixed by an assumed volume for each oxide, which the added thickness mostly repeats.", "note": "This is one small glass. Its step scatters from glass to glass by 0.6 to 1.2 V, depending on the layer, so only the mean of many is a prediction. A state's shares are as the DFT code divides it among the atoms, and another division would give other shares.", "zero_of_the_shifts": "The blank only adds HfO₂ to HfO₂, which should shift nothing, yet its vacuum step lies 0.26 ± 0.05 V from that of the stack with no layer, for an unknown cause. So the zero of these shifts is unsure by about that much, and those from the blank were mostly more negative than the measured ones.", "threshold_shift_of_all_cells_V": {"mean": -0.289, "standard_error": 0.073, "cells": 125, "mean_from_the_stack_with_no_layer": -0.028}, "r2SCAN": {"vacuum_step_hafnia_less_silica_eV": -1.45, "slab_gap_eV": 1.597, "highest_filled_state_shares": {"O": 0.95, "Si": 0.0, "Hf": 0.05, "Mo": 0.0, "In": 0.0}, "lowest_empty_state_shares": {"O": 0.39, "Si": 0.01, "Hf": 0.0, "Mo": 0.59, "In": 0.0}, "threshold_shift_V": -0.246, "largest_force_left_eV_per_angstrom": 0.092, "dopants": {"In": {"effective_coordination_number": 4.97, "oxygen_bond_angstrom": 2.144, "share_of_its_oxygens_on_Si": 0.09, "share_of_its_oxygens_on_Hf": 0.64}, "Mo": {"effective_coordination_number": 4.2, "oxygen_bond_angstrom": 1.815, "share_of_its_oxygens_on_Si": 0.2, "share_of_its_oxygens_on_Hf": 0.36}}, "Si_O_Si_bridges": 45, "oxygens_on_one_Si": 6, "O_O_bonds": 0}, "structure_from_the_learned_potentials": {"cell_angstrom": [10.5, 10.5, 30.0], "elements": "O O O O O Si Si O O O O O O O Si O O Si O O O Si Si Si Si O O Si O O O Si O Si O O O O O O O Si O O O Si O Si O O Si Si O O Si O Si O O Si Si O O O Si O Si O O Si O Si O O O O Hf Hf O Hf Hf O O O O O O O O Hf O O Hf Hf O Hf O Hf Hf O O O Hf O Hf Hf O Hf O Hf O O O O Hf O Hf Hf O Hf O Hf O Hf O O O O O O O O O O O O O O O Hf Hf Hf O O O Mo In O O O O O In Mo O O O O O Mo O O O O O Mo Mo O Mo O O O O", "tags": "00010000110000011110000101110100111110010010011010111110110100111001111021121221221111122221212221111121122211212212122211121112221211222121211211111111111111111111111111111", "positions_angstrom": [[8.595, 2.858, 5.023], [7.49, 2.323, 7.333], [4.572, 2.184, 7.617], [4.818, 6.489, 11.536], [8.938, 7.068, 8.274], [7.246, 3.088, 5.924], [4.482, 1.883, 6.028], [7.182, 4.684, 6.206], [7.839, 3.308, 11.594], [4.79, 0.214, 9.286], [0.291, 10.341, 7.687], [3.583, 8.041, 5.571], [9.866, 8.601, 5.981], [5.073, 6.066, 6.135], [10.054, 2.414, 5.625], [10.172, 4.673, 11.351], [2.093, 5.973, 11.741], [4.628, 1.831, 9.205], [3.185, 2.183, 9.884], [5.875, 2.416, 5.344], [7.478, 7.368, 6.172], [3.532, 6.531, 6.175], [8.811, 2.454, 8.255], [5.352, 7.915, 10.968], [6.568, 6.095, 6.709], [8.84, 3.73, 9.209], [2.274, 10.279, 10.043], [4.494, 3.472, 13.598], [2.935, 6.519, 7.695], [3.456, 4.996, 9.754], [10.207, 0.818, 5.287], [3.209, 9.513, 6.158], [3.856, 4.208, 12.299], [9.852, 8.753, 11.368], [10.414, 9.564, 12.671], [3.116, 0.951, 12.312], [8.962, 1.132, 9.173], [2.65, 5.409, 5.361], [6.499, 6.269, 8.33], [5.798, 2.478, 10.141], [4.184, 0.282, 5.783], [2.167, 3.931, 5.902], [0.988, 5.765, 9.376], [8.343, 9.506, 7.8], [10.048, 2.59, 7.235], [7.627, 6.79, 9.326], [5.693, 2.596, 12.923], [9.527, 10.202, 8.697], [8.012, 5.768, 10.496], [0.786, 3.398, 5.199], [3.582, 5.444, 11.324], [2.395, 1.162, 10.884], [10.132, 9.418, 9.946], [4.069, 8.373, 10.088], [0.672, 5.903, 10.972], [2.064, 4.099, 7.536], [3.559, 9.649, 9.271], [8.994, 0.672, 15.73], [1.741, 9.798, 5.563], [8.724, 4.324, 10.704], [8.673, 8.107, 7.005], [3.147, 9.31, 7.761], [10.409, 7.268, 11.353], [5.768, 8.963, 12.167], [7.174, 9.759, 12.295], [3.262, 2.797, 5.497], [2.335, 5.307, 8.607], [6.671, 7.908, 10.021], [7.064, 0.753, 11.711], [6.559, 2.294, 11.592], [8.273, 8.834, 11.568], [0.245, 10.005, 6.097], [3.965, 2.757, 24.911], [10.313, 2.79, 21.369], [2.536, 9.679, 20.952], [1.523, 2.756, 24.971], [8.86, 0.878, 20.934], [2.672, 4.506, 24.546], [9.173, 8.005, 22.957], [1.039, 6.212, 19.572], [0.084, 6.255, 23.447], [9.213, 9.76, 24.907], [5.092, 6.267, 21.278], [8.447, 6.322, 16.397], [10.012, 8.65, 15.299], [4.978, 9.764, 21.351], [9.789, 2.768, 17.192], [9.213, 2.76, 24.909], [6.771, 2.758, 24.964], [2.672, 1.005, 24.545], [6.452, 1.008, 23.146], [4.995, 4.544, 19.33], [7.918, 4.507, 24.538], [3.652, 4.575, 20.872], [1.523, 9.754, 24.97], [0.086, 2.757, 23.441], [9.175, 1.014, 22.953], [1.15, 2.79, 19.837], [3.754, 0.917, 20.855], [2.131, 8.256, 16.197], [3.344, 6.107, 17.27], [7.613, 4.488, 19.058], [2.672, 8.004, 24.547], [3.541, 10.004, 17.652], [9.363, 7.899, 17.502], [5.334, 6.258, 23.437], [6.448, 4.508, 23.147], [7.919, 8.007, 24.539], [10.285, 6.19, 21.232], [6.273, 6.252, 19.442], [3.925, 1.008, 22.959], [10.217, 4.394, 19.375], [6.772, 6.258, 24.962], [3.965, 9.76, 24.916], [8.785, 7.941, 20.823], [3.924, 8.012, 22.96], [3.835, 8.059, 20.787], [7.922, 1.008, 24.536], [1.2, 1.006, 23.155], [0.088, 9.755, 23.44], [5.238, 0.686, 15.922], [8.844, 4.457, 20.862], [5.098, 2.767, 21.251], [5.334, 2.757, 23.438], [4.991, 1.147, 19.225], [7.696, 6.193, 21.046], [7.79, 2.61, 20.787], [1.198, 4.508, 23.16], [1.525, 6.255, 24.977], [3.968, 6.258, 24.913], [10.416, 9.912, 21.274], [6.773, 9.758, 24.965], [6.066, 5.912, 17.266], [7.735, 1.156, 18.338], [9.17, 4.513, 22.954], [3.921, 4.511, 22.957], [9.213, 6.257, 24.918], [7.872, 9.713, 20.768], [1.2, 8.002, 23.158], [6.194, 2.842, 19.442], [5.334, 9.758, 23.441], [1.081, 9.824, 19.585], [2.163, 1.084, 19.376], [6.45, 8.008, 23.148], [10.179, 9.916, 17.68], [9.248, 1.083, 17.506], [4.552, 4.358, 16.821], [0.141, 6.315, 17.68], [1.028, 1.819, 11.536], [4.902, 7.709, 19.114], [7.938, 7.469, 18.907], [3.229, 2.55, 14.194], [9.142, 4.756, 17.523], [9.708, 10.026, 14.356], [2.569, 6.369, 20.968], [3.241, 2.443, 16.98], [2.589, 2.771, 21.208], [7.65, 8.695, 16.505], [10.307, 8.092, 19.465], [1.694, 1.905, 13.394], [2.264, 8.04, 18.99], [0.754, 3.283, 13.645], [5.754, 2.775, 17.481], [4.929, 8.073, 16.278], [10.158, 1.2, 19.33], [4.371, 1.104, 17.303], [3.369, 7.899, 17.278], [6.662, 6.974, 14.412], [6.655, 7.259, 16.065], [2.197, 4.473, 19.351], [4.91, 4.402, 14.814], [7.946, 9.894, 13.764], [0.812, 0.635, 14.415]]}, "structure_after_r2SCAN": {"cell_angstrom": [10.5, 10.5, 30.0], "elements": "O O O O O Si Si O O O O O O O Si O O Si O O O Si Si Si Si O O Si O O O Si O Si O O O O O O O Si O O O Si O Si O O Si Si O O Si O Si O O Si Si O O O Si O Si O O Si O Si O O O O Hf Hf O Hf Hf O O O O O O O O Hf O O Hf Hf O Hf O Hf Hf O O O Hf O Hf Hf O Hf O Hf O O O O Hf O Hf Hf O Hf O Hf O Hf O O O O O O O O O O O O O O O Hf Hf Hf O O O Mo In O O O O O In Mo O O O O O Mo O O O O O Mo Mo O Mo O O O O", "tags": "00010000110000011110000101110100111110010010011010111110110100111001111021121221221111122221212221111121122211212212122211121112221211222121211211111111111111111111111111111", "positions_angstrom": [[8.595, 2.858, 5.023], [7.49, 2.323, 7.333], [4.572, 2.184, 7.617], [4.858, 6.477, 11.525], [8.938, 7.068, 8.274], [7.246, 3.088, 5.924], [4.482, 1.883, 6.028], [7.182, 4.684, 6.206], [7.894, 3.275, 11.553], [4.799, 0.214, 9.288], [0.291, 10.341, 7.687], [3.583, 8.041, 5.571], [9.866, 8.601, 5.981], [5.073, 6.066, 6.135], [10.054, 2.414, 5.625], [10.196, 4.677, 11.342], [2.144, 5.927, 11.752], [4.638, 1.829, 9.192], [3.167, 2.186, 9.801], [5.875, 2.416, 5.344], [7.478, 7.368, 6.172], [3.532, 6.531, 6.175], [8.811, 2.454, 8.255], [5.394, 7.913, 10.981], [6.568, 6.095, 6.709], [8.856, 3.75, 9.183], [2.303, 10.251, 10.073], [4.619, 3.458, 13.585], [2.935, 6.519, 7.695], [3.469, 4.981, 9.745], [10.207, 0.818, 5.287], [3.209, 9.513, 6.158], [3.951, 4.172, 12.278], [9.894, 8.75, 11.389], [10.458, 9.633, 12.648], [3.236, 1.097, 12.225], [8.969, 1.136, 9.176], [2.65, 5.409, 5.361], [6.499, 6.269, 8.33], [5.807, 2.468, 10.138], [4.184, 0.282, 5.783], [2.167, 3.931, 5.902], [1.006, 5.783, 9.391], [8.343, 9.506, 7.8], [10.048, 2.59, 7.235], [7.637, 6.784, 9.32], [5.798, 2.56, 12.911], [9.527, 10.202, 8.697], [8.03, 5.768, 10.493], [0.786, 3.398, 5.199], [3.633, 5.416, 11.316], [2.423, 1.174, 10.832], [10.102, 9.408, 9.953], [4.118, 8.376, 10.096], [0.716, 5.899, 10.993], [2.064, 4.099, 7.536], [3.582, 9.637, 9.269], [9.132, 0.786, 15.758], [1.741, 9.798, 5.563], [8.754, 4.329, 10.683], [8.673, 8.107, 7.005], [3.147, 9.31, 7.761], [10.499, 7.285, 11.394], [5.82, 8.946, 12.198], [7.23, 9.746, 12.313], [3.262, 2.797, 5.497], [2.335, 5.307, 8.607], [6.716, 7.919, 10.032], [7.12, 0.71, 11.654], [6.617, 2.258, 11.557], [8.32, 8.759, 11.655], [0.245, 10.005, 6.097], [4.407, 2.904, 24.876], [10.756, 2.932, 21.329], [2.965, 9.816, 20.908], [1.965, 2.903, 24.936], [9.302, 1.03, 20.893], [3.114, 4.652, 24.511], [9.615, 8.152, 22.922], [1.477, 6.364, 19.526], [0.526, 6.402, 23.412], [9.655, 9.907, 24.872], [5.53, 6.42, 21.241], [8.845, 6.462, 16.39], [10.28, 8.821, 15.264], [5.407, 9.911, 21.308], [10.187, 2.869, 17.129], [9.655, 2.907, 24.874], [7.213, 2.904, 24.929], [3.113, 1.152, 24.51], [6.894, 1.155, 23.111], [5.425, 4.68, 19.314], [8.36, 4.654, 24.503], [4.077, 4.72, 20.84], [1.965, 9.901, 24.935], [0.528, 2.904, 23.406], [9.617, 1.161, 22.918], [1.585, 2.929, 19.795], [4.189, 1.061, 20.824], [2.52, 8.398, 16.152], [3.74, 6.253, 17.238], [8.036, 4.63, 19.03], [3.114, 8.151, 24.512], [3.969, 10.124, 17.597], [9.752, 8.036, 17.463], [5.776, 6.405, 23.402], [6.89, 4.655, 23.112], [8.361, 8.153, 24.504], [10.727, 6.339, 21.182], [6.696, 6.387, 19.42], [4.367, 1.155, 22.924], [10.645, 4.524, 19.331], [7.214, 6.405, 24.928], [4.407, 9.907, 24.882], [9.224, 8.084, 20.794], [4.365, 8.158, 22.925], [4.278, 8.206, 20.747], [8.364, 1.155, 24.502], [1.642, 1.153, 23.12], [0.529, 9.902, 23.405], [5.676, 0.858, 15.917], [9.281, 4.599, 20.837], [5.53, 2.9, 21.211], [5.776, 2.904, 23.403], [5.423, 1.28, 19.184], [8.132, 6.329, 21.026], [8.227, 2.766, 20.775], [1.64, 4.655, 23.125], [1.967, 6.402, 24.942], [4.41, 6.405, 24.878], [10.862, 10.066, 21.246], [7.215, 9.905, 24.93], [6.458, 6.007, 17.21], [8.148, 1.32, 18.425], [9.612, 4.66, 22.919], [4.363, 4.658, 22.922], [9.655, 6.404, 24.883], [8.323, 9.857, 20.753], [1.642, 8.149, 23.123], [6.634, 2.973, 19.409], [5.776, 9.905, 23.406], [1.508, 9.979, 19.56], [2.619, 1.224, 19.346], [6.892, 8.155, 23.113], [10.543, 10.079, 17.602], [9.602, 1.212, 17.478], [4.924, 4.485, 16.791], [0.539, 6.459, 17.65], [1.065, 1.786, 11.517], [5.33, 7.839, 19.066], [8.355, 7.607, 18.893], [3.384, 2.516, 14.198], [9.558, 4.881, 17.498], [9.814, 10.157, 14.33], [3.003, 6.524, 20.924], [3.64, 2.567, 16.983], [3.016, 2.92, 21.172], [8.001, 8.811, 16.514], [10.724, 8.266, 19.408], [1.829, 2.039, 13.308], [2.682, 8.189, 18.945], [1.103, 3.544, 13.433], [6.169, 2.939, 17.451], [5.318, 8.186, 16.218], [10.608, 1.327, 19.289], [4.78, 1.237, 17.289], [3.759, 8.046, 17.234], [7.06, 7.076, 14.382], [7.032, 7.371, 16.037], [2.627, 4.622, 19.32], [5.08, 4.421, 14.758], [8.052, 9.976, 13.763], [0.795, 0.87, 14.334]]}, "run_times": ["melt and quench of 2 cells with the learned potential PET-MAD, 64 runs (173 atoms): 3,303 to 6,552 s each on 4 vCPUs (AMD EPYC).", "r²SCAN relaxation, 128 runs (173 atoms): 122 to 1,024 s each on 16 vCPUs (AMD EPYC, Intel Xeon).", "HSE06 single point, 3 runs (173 atoms): 577 to 1,211 s each on 16 vCPUs (AMD EPYC, Intel Xeon)."]}